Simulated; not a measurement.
{"film": "amorphous In–Ga–Zn oxide (In:Ga:Zn = 4:1:1)", "defect": "one added H", "method": "Plane-wave PAW DFT in VASP 6.6.1, with the potentials In_d, Ga_d_GW, Zn, O and H, at 450 eV, in a periodic amorphous cell of about 72 metal atoms, made self-consistent at the one k-point (¼, ¼, ¼). Each run begins with a rough one in PBEsol, which in a charged cell gives a BRMIX warning, as it starts from neutral atoms. Every run is a single point at a structure that r²SCAN relaxed in our DFT code, in a cell that a learned potential had quenched. A defect's structure is a minimum from a search about one site. It needn't be the lowest there, nor its charge the stable one. The cell has one defect for about 100 O, and a uniform background cancels any charge. Its O are matched to the perfect film's by the least movement, which also names any vacant site, and a distance from the defect is from the nearest of that site and its H. r²SCAN and LAK are meta-GGAs, and HSE06 is a screened hybrid. A shift is a core electron's binding energy, as XPS sees it, less its element's mean in the perfect cell. An initial-state shift has no hole, and is that of the depth of r²SCAN's 1s level, for the metals too. A shift with the hole comes from the cost in total energy of taking an electron from one atom's O 1s, In 3d, Ga 2p or Zn 2p shell and out of the cell, while the valence electrons relax, without spin, and the atoms and the other core electrons are held. That cost less the 1s level's depth is set against its mean over eight O, or two atoms of that metal, drawn at random from the perfect cell, and the difference is added to the initial-state shift. A defect's cell is aligned with the perfect one on the levels of the half of the atoms that lie furthest from the defect. The atoms described are any hydroxyl's O, the nearest metal to any H on metal and, where electrons are trapped, the nearby metal or pair of metals whose spheres gain most s electrons in r²SCAN. Beside an H, those must also match the metals that hold the electrons in our DFT code. If that leaves no O or no metal, the most changed one is added, which is that within 4 Å whose 1s level the defect moves most, up or down. In, Ga and Zn count as bonded to O within 2.65, 2.35 and 2.5 Å, and to H within 2.45, 2.2 and 2.25, and H to O within 1.3.", "film's_making": "The film is modelled by 7 cubic, periodic and stoichiometric cells of 174 atoms, with no surface and no hydrogen of their own. A learned potential cooled each from a melt, at 10 K/ps from 1,900 to 700 K, at no pressure. 1 more of this film's cells was dropped for beginning to crystallise. r²SCAN relaxed the cells to zero pressure, though a cube keeps a shear stress of about 1 GPa, and aged them: it put a vacancy (neutral, and +2) or a proton at each O, or a hydride beside each metal atom, relaxed, undid that and relaxed again, and kept any form that was over 0.04 eV lower with no O–O or metal–metal bond. A wider search can still find lower ones. A sputtered or ALD film isn't made so, and its structure may differ.", "known_errors": "An initial-state shift can have the wrong sign beside a defect: in our first 450 or so defects, r²SCAN's hole added 0.4 to 1.0 eV at a hydroxyl, and took 0.3 to 1.0 eV from a metal with trapped electrons, 0.2 ± 0.1 from a hydride's metal and 0.1 ± 0.2 from an O beside a vacancy. Beside a charged defect that was alone, with no free carriers, the shifts would be roughly 0.2 eV higher for each positive charge and lower for each negative one, which can be 100% of them, and that isn't added. The few drawn atoms leave the zero of the shifts with a hole unsure by about 0.04 eV, or 8% of a shift of 0.5 eV. In five defects' cells, a cutoff of 600 eV or four k-points moved r²SCAN's shifts by at most 0.01 eV, or 2% of their mean size. Between gases, such shifts were within about 5% of those of PySCF with all electrons, though each metal had only two or three gases. No larger cell was tried, and no second code has repeated a film.", "lab_check": "Against hydroxyls' measured O 1s shifts in eight crystalline hydroxides and oxyhydroxides, r²SCAN's were 14% (0.16 eV) off on average, mostly too small, which passes our bar of 25%. LAK's and HSE06's were 12% off. In amorphous InGaZnO₄, ZnGa₂O₄ and ZnAl₂O₄, seven separations of O 1s from a metal's line, less the same in that metal's own oxide, were 92% (0.23 eV) off in r²SCAN, which misses that bar, though the sources themselves scatter by 0.1 to 0.3 eV. The shifts of metal–metal bonds in GaSe and InSe had the right sign and were 33% too small, but are too few for a test. No shift at a vacancy or a hydride was checked.", "series": "XPS shifts: added H atoms in amorphous In–Ga–Zn oxide (In:Ga:Zn = 4:1:1)", "cell": {"name": "cell 2, site 167", "atoms_with_no_defect": "In48 Ga12 Zn12 O102", "side_Å": 13.23, "film's_density_g/cm³": 6.37}, "charge": "+1", "hydrogen_is": "a hydroxyl", "atoms_within_4_Å_of_the_defect_or_described_below,_by_their_numbers_in_this_cell,_xyz_in_Å": "H 174: 0.00 0.00 0.00; O 127: 0.85 -0.33 0.34; O 89: 0.20 2.35 -0.22; Ga 57: 0.50 -1.41 1.94; In 42: 2.10 1.65 0.13; O 145: -2.24 1.43 0.31; O 167: -0.67 0.57 -2.55; In 21: 2.05 -0.99 -1.48; Ga 56: -1.76 1.69 -1.48; O 109: -0.90 -0.63 2.79; O 125: 0.42 -2.11 -2.13; Ga 55: -1.04 2.57 1.34; O 122: -0.21 -2.91 1.14; O 105: 2.35 1.03 -1.94; O 111: -2.50 -1.73 -1.27; In 45: -0.90 -3.08 -0.89; O 151: 0.40 2.15 2.59; O 124: 3.58 0.46 0.90; Zn 71: -2.40 -1.70 2.35; O 101: 2.09 -1.45 2.83; In 39: -3.89 -0.26 -0.45", "atoms": [{"line": "O 1s of atom 127", "is": "a hydroxyl's O", "neighbours_(and_how_many_O_each_metal_has)": "Ga at 1.96 Å (4 O), In at 2.28 Å (5 O), In at 2.35 Å (5 O); H at 0.972 Å", "from_the_defect_Å": 0.97, "in_the_perfect_film": "Ga at 1.83 Å (4 O), In at 2.10 Å (5 O), In at 2.14 Å (5 O)", "moved_from_there_Å": 0.17, "initial-state_shift_in_r²SCAN_eV": 1.61, "of_which_the_change_from_the_perfect_film_eV": 1.94, "shift_with_the_hole_eV": {"r²SCAN": 2.37, "LAK": 2.51, "HSE06": 2.39}}, {"line": "Ga 2p of atom 57", "is": "the most changed metal within 4 Å", "neighbours": "O at 1.82, 1.82, 1.84 and 1.96 Å; nearest metal Zn at 2.95 Å", "from_the_defect_Å": 2.44, "in_the_perfect_film": "O at 1.83, 1.84, 1.85 and 1.88 Å; nearest metal Zn at 2.92 Å", "moved_from_there_Å": 0.14, "initial-state_shift_in_r²SCAN_eV": 0.26, "of_which_the_change_from_the_perfect_film_eV": 0.54, "shift_with_the_hole_eV": {"r²SCAN": 0.3, "LAK": 0.32, "HSE06": 0.33}}], "other_atoms_within_4_Å": {"columns": "the atom (and its neighbours), its distance from the defect in Å, its initial-state shift in r²SCAN, and the change in that from the perfect film, in eV", "rows": ["O 89 (In2Ga, was In2Ga2) 2.37 0.00 0.07", "In 42 (5 O) 2.67 0.50 0.37", "O 145 (InGa2Zn) 2.68 0.06 0.18", "O 167 (In2Ga) 2.70 0.16 0.14", "In 21 (5 O) 2.72 0.25 0.40", "Ga 56 (4 O, was 5 O) 2.85 -0.09 0.07", "O 109 (InGaZn) 3.00 0.15 0.23", "O 125 (In3) 3.03 -0.09 0.04", "Ga 55 (5 O) 3.08 0.13 0.05", "O 122 (InGaZn) 3.13 0.34 0.05", "O 105 (In3Zn) 3.22 0.40 0.29", "O 111 (In4) 3.29 0.16 -0.02", "In 45 (5 O) 3.33 0.28 0.02", "O 151 (InGa2) 3.39 0.42 -0.01", "O 124 (In3) 3.72 -0.21 0.19", "Zn 71 (3 O) 3.77 0.40 0.15", "O 101 (In2Ga) 3.80 0.38 0.27", "In 39 (6 O) 3.93 -0.14 0.05"]}, "initial-state_shifts_in_r²SCAN_of_the_cell's_101_O_other_than_a_hydroxyl's": {"mean_change_from_the_perfect_film_of_the_11_within_4_Å_eV": 0.13, "greatest_eV": {"here": 0.86, "at_the_same_sites_in_the_perfect_film": 0.87}, "number_over_+0.8_eV": {"here": 1, "at_the_same_sites_in_the_perfect_film": 1}}, "rough_addition_to_the_shifts_beside_the_defect_if_it_were_alone,_with_no_background_or_free_carriers,_as_a_point_charge_in_the_film's_calculated_static_permittivity_eV": 0.18, "mean_seconds_for_one_hole_on_16_vCPUs,_with_the_last_two_starting_from_r²SCAN's_orbitals": {"the start in PBEsol": 296, "r²SCAN": 452, "LAK": 603, "HSE06": 2621}, "run_times": ["r²SCAN ground state, with core levels and field gradients, in VASP, 2 runs (174 to 175 atoms): 622 to 924 s each on 16 vCPUs (AMD EPYC).", "single points with a core hole in r²SCAN, then LAK, then HSE06, in VASP, 2 runs (175 atoms): 3,960 to 3,984 s each on 16 vCPUs (AMD EPYC).", "LAK ground state, with core levels and field gradients, in VASP (175 atoms): 678 s on 16 vCPUs (Intel Xeon).", "HSE06 ground state, with core levels and field gradients, in VASP (175 atoms): 3,302 s on 16 vCPUs (AMD EPYC)."]}